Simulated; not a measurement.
{"material": "ZrO2 with In on 6.25% of the cation sites and compensating vacancies on 1.56% of the O sites, as a (111) film at +2% biaxial strain", "series": ["ZrO2 with 2 X on cation sites and 1 anion vacancy, in a cell of 32 formula units, as a (111) film at +2% strain: the element X changes", "Fluorite oxides with 2 In on cation sites and 1 anion vacancy, in a cell of 32 formula units, as a (111) film at +2% strain: the host changes", "ZrO2 with 2 In on cation sites and 1 anion vacancy, in a cell of 32 formula units, as a (111) film: the strain changes"], "method": "Plane-wave PAW DFT in our DFT code, with static nuclei, in a neutral periodic cell of 32 formula units, Zr30In2O63. Structures were searched with the learned potential PET-MAD, which also proposed the steps, and relaxed on r²SCAN+rVV10's forces at the k-point (¼, ¼, ¼). Values in r²SCAN, PBEsol and LDA are each relaxed again in that functional, on its own lattice, and HSE06's are single points on the r²SCAN+rVV10 structures. Energies, gaps and charges are taken on four k-points that include Γ, after a search for lower electronic states, which also tries spin in the main method, and in the others if the gap is narrow. A gap is between the last filled and the first empty level there, a defect's included. The smooth cutoff is centred at 570 eV, or 510 eV in HSE06. The film is a bulk cell with no surfaces, whose plane is held at this strain from the same composition's stress-free polar phase (positive is tensile). It can stretch and shear out of that plane. The polar phase's long axis is a, its polar and spacer layers alternate along b, and its polar axis is c. Space groups are those of the pure oxides. The starting state was tested for a plateau by relaxing its atoms further, towards 0.001 eV/Å, and then its cell if they moved, and any fall of over 0.5 meV per formula unit was kept. The reversed states and any minimum on a route weren't tested so. The cations are in one fixed quasi-random arrangement. Coordinations are Hoppe's effective ones, with their weighted bond lengths. The dopants' and vacancies' sites aren't searched again in the reversed state, so it can differ in energy. Uniform reversal is a climbing elastic band on which the rows of anions along c are held in step, as is the ions' net shift along a and b. The atoms are otherwise free. A barrier is its top over the starting state. That top wasn't tested for a second unstable direction, so a lower way may lie beside it. The polarisation is half the charge that a reversal moves along c, by Berry phases. Those phases, and the images' and the reversed state's energies, are at (¼, ¼, ¼). The steepest slope is the field along c at which the band's own path would run downhill throughout. Nothing is relaxed in a field, so it only estimates the intrinsic coercive field. Real films switch by nuclei and moving walls, at lower fields. The free path holds no atoms, and its barrier depends on the cell's size. It was searched with PET-MAD, on which its way between the saddles rests. The other methods have only the saddle that is highest in the main one.", "known_errors": ["The checks against measurements give mean differences, for r²SCAN+rVV10 unless another method is named. Our marks were set beforehand. A value's is in brackets, and changes between compositions or stresses have to be within 50% of their size, with 80% going the right way.", "The polarisation by the tetragonal route, against spontaneous ones inferred from Y-doped HfO2 films: 12% off on 3 values (mark 20%). This met our marks.", "That polarisation, against √3 times the remanent one of (111) HfO2 films with Ce, Y or Zr: 2.1 times as large on 5 values (mark 20%); the changes are 46% off; 2 of 2 go the right way. This missed our marks. A remanent value counts only the part of a film that is polar and switches.", "The steepest slope of a uniform reversal's energy against its polarisation, on the route where it's least, against the coercive fields along c of (111) HfO2 films with Ce, Y or Zr: 7.7 times as large on 5 values (mark 50%). This missed our marks. Films switch by nuclei and moving walls.", "Barriers have no measured values. Other dopants weren't checked, nor the effects of vacancies or strain.", "VASP's r²SCAN+rVV10 differs by 4% on 22 barriers (of 74 meV per formula unit on average).", "In undoped crystals, on 24 barriers (of 106 meV per formula unit on average), the differences from the RPA are 5% for r²SCAN+rVV10, 7% for r²SCAN, 5% for PBEsol, 9% for LDA and 12% for HSE06.", "The free path is searched twice, the second time harder, and the lower sound one is kept. ", "Our DFT code warns that the Berry phases' mesh is coarse, but 2×2×4 k-points changed 15 polarisations by 0.3% at most.", "Another quasi-random arrangement of the dopants changed 48 uniform barriers by 11% on average, and 37 meV per formula unit at most."], "doubts": ["Some of these results are doubtful; see the notes after them."], "starting_state": {"r²SCAN+rVV10": {"a_b_c_A": [5.322, 5.11, 5.123], "angles_deg": [91.6, 91.4, 91.3], "volume_per_cation_site_A3": 34.8, "by_element": {"In": {"coordination": 5.9, "bond_A": 2.185, "bader_charge_e": 1.99}, "Zr": {"coordination": 6.5, "bond_A": 2.151, "bader_charge_e": 2.69}, "O": {"coordination": 3.3, "bond_A": 2.153, "bader_charge_e": -1.34}}, "mean_anion_shifts_from_fluorite_A": {"tetragonal_along_a": 0.352, "polar_along_c": 0.243, "antipolar_along_c": 0.243}, "mean_stress_in_the_plane_GPa": 5.8}, "gap_eV": {"r²SCAN+rVV10": 3.9, "HSE06": 5.0}}, "uniform_reversal": {"by the tetragonal structure": {"motion": "The threefold oxygens go back through their fluorite sites, and the same layers end polar.", "barrier_meV_per_formula_unit": {"r²SCAN+rVV10": 20.7, "r²SCAN": 19.8, "PBEsol": 21.3, "LDA": 19.5, "HSE06": 20.5}, "polarisation_uC_per_cm2": {"r²SCAN+rVV10": 44.2, "r²SCAN": 41.8, "PBEsol": 45.0, "LDA": 47.3}, "steepest_slope_as_a_field_there_and_back_MV_per_cm": {"r²SCAN+rVV10": [6.2, 7.2], "r²SCAN": [5.4, 6.7], "PBEsol": [7.4], "LDA": [6.7, 6.6]}, "reversed_state's_energy_meV_per_formula_unit": {"r²SCAN+rVV10": -4.1, "r²SCAN": -4.1, "PBEsol": -3.9, "LDA": -3.6}, "r²SCAN+rVV10": {"band": "It began as a straight one by the undistorted tetragonal structure, since a band by way of the relaxed tetragonal minimum was higher.", "polarisation_normal_to_the_film_uC_per_cm2": 25.2, "anions'_mean_travel_against_the_cations_A": 0.497, "effective_charge_of_an_anion_over_that_travel_e": -1.96, "images": {"charge_switched_uC_per_cm2": [0.0, 6.1, 12.7, 19.1, 24.3, 35.8, 46.0, 54.2, 63.4, 69.6, 76.4, 82.5, 88.4], "energy_meV_per_formula_unit": [0.0, 4.2, 12.9, 19.2, 20.7, 15.5, 12.4, 16.1, 19.4, 17.4, 9.6, 0.3, -4.1], "largest_force_left_eV_per_A": 0.04}}, "top": {"r²SCAN+rVV10": {"a_b_c_A": [5.28, 5.129, 5.119], "angles_deg": [91.4, 92.0, 91.5], "volume_per_cation_site_A3": 34.62, "by_element": {"In": {"coordination": 5.8, "bond_A": 2.182, "bader_charge_e": 2.0}, "Zr": {"coordination": 6.2, "bond_A": 2.138, "bader_charge_e": 2.69}, "O": {"coordination": 3.1, "bond_A": 2.142, "bader_charge_e": -1.34}}, "mean_anion_shifts_from_fluorite_A": {"tetragonal_along_a": 0.311, "polar_along_c": 0.1, "antipolar_along_c": 0.102}, "mean_stress_in_the_plane_GPa": 4.1}, "gap_eV": {"r²SCAN+rVV10": 3.96, "HSE06": 5.05}}}, "with the layers changing roles": {"motion": "The spacer layers turn polar as the polar ones turn into spacers. Halfway is the Pbcn structure, or the tetragonal one where the antipolar shift vanishes.", "barrier_meV_per_formula_unit": {"r²SCAN+rVV10": 24.9, "r²SCAN": 23.5, "PBEsol": 25.1, "LDA": 24.4, "HSE06": 23.4}, "polarisation_uC_per_cm2": {"r²SCAN+rVV10": 44.0, "r²SCAN": 41.5, "PBEsol": 44.8, "LDA": 47.2}, "steepest_slope_as_a_field_there_and_back_MV_per_cm": {"r²SCAN+rVV10": [6.0], "r²SCAN": [5.2, 6.0], "PBEsol": [6.0, 6.2], "LDA": [6.2, 6.0]}, "reversed_state's_energy_meV_per_formula_unit": {"r²SCAN+rVV10": 5.9, "r²SCAN": 5.1, "PBEsol": 6.4, "LDA": 8.2}, "antipolar_shift_near_halfway_A": {"r²SCAN+rVV10": 0.03, "r²SCAN": 0.03, "PBEsol": 0.03, "LDA": 0.03}, "r²SCAN+rVV10": {"polarisation_normal_to_the_film_uC_per_cm2": 25.1, "anions'_mean_travel_against_the_cations_A": 0.497, "effective_charge_of_an_anion_over_that_travel_e": -1.95, "images": {"charge_switched_uC_per_cm2": [0.0, 6.1, 12.0, 19.7, 28.0, 34.0, 41.7, 44.8, 50.4, 58.1, 66.9, 78.8, 88.0], "energy_meV_per_formula_unit": [0.0, 3.9, 11.4, 18.2, 18.3, 14.7, 11.2, 10.9, 14.6, 20.9, 24.9, 15.0, 5.9], "largest_force_left_eV_per_A": 0.07}}, "top": {"r²SCAN+rVV10": {"a_b_c_A": [5.279, 5.132, 5.121], "angles_deg": [91.3, 92.0, 91.5], "volume_per_cation_site_A3": 34.64, "by_element": {"In": {"coordination": 5.6, "bond_A": 2.17, "bader_charge_e": 2.0}, "Zr": {"coordination": 6.2, "bond_A": 2.138, "bader_charge_e": 2.69}, "O": {"coordination": 3.2, "bond_A": 2.141, "bader_charge_e": -1.34}}, "mean_anion_shifts_from_fluorite_A": {"tetragonal_along_a": 0.318, "polar_along_c": -0.128, "antipolar_along_c": 0.119}, "mean_stress_in_the_plane_GPa": 3.9}, "gap_eV": {"r²SCAN+rVV10": 4.03, "HSE06": 5.12}}}, "across the cation planes": {"motion": "The threefold oxygens go on through a plane of cations, by the Pbcm structure. That moves charge the opposite way to the other two routes.", "barrier_meV_per_formula_unit": {"r²SCAN+rVV10": 167.5, "r²SCAN": 176.6, "PBEsol": 166.9, "LDA": 170.5, "HSE06": 195.5}, "polarisation_uC_per_cm2": {"r²SCAN+rVV10": 71.3, "r²SCAN": 73.0, "PBEsol": 70.8, "LDA": 70.5}, "steepest_slope_as_a_field_there_and_back_MV_per_cm": {"r²SCAN+rVV10": [15.4, 16.1], "r²SCAN": [15.8, 16.6], "PBEsol": [15.6, 16.6], "LDA": [16.5, 17.8]}, "reversed_state's_energy_meV_per_formula_unit": {"r²SCAN+rVV10": 12.6, "r²SCAN": 12.7, "PBEsol": 12.5, "LDA": 13.4}, "r²SCAN+rVV10": {"polarisation_normal_to_the_film_uC_per_cm2": 40.6, "anions'_mean_travel_against_the_cations_A": 0.776, "effective_charge_of_an_anion_over_that_travel_e": -2.03, "images": {"charge_switched_uC_per_cm2": [0.0, 8.9, 20.8, 36.1, 54.1, 73.3, 91.4, 107.7, 122.4, 134.1, 142.5], "energy_meV_per_formula_unit": [0.0, 9.9, 46.1, 95.3, 145.9, 167.1, 148.2, 101.2, 50.6, 20.4, 12.6], "largest_force_left_eV_per_A": 0.08}}, "top": {"r²SCAN+rVV10": {"a_b_c_A": [5.342, 5.069, 5.089], "angles_deg": [92.4, 91.6, 91.5], "volume_per_cation_site_A3": 34.39, "by_element": {"In": {"coordination": 5.9, "bond_A": 2.184, "bader_charge_e": 2.0}, "Zr": {"coordination": 6.0, "bond_A": 2.136, "bader_charge_e": 2.67}, "O": {"coordination": 3.0, "bond_A": 2.126, "bader_charge_e": -1.34}}, "mean_anion_shifts_from_fluorite_A": {"tetragonal_along_a": 0.333, "polar_along_c": 0.635, "antipolar_along_c": 0.635}, "mean_stress_in_the_plane_GPa": 7.7}, "gap_eV": {"r²SCAN+rVV10": 3.79, "HSE06": 4.81}}}}, "easiest_uniform_route": {"r²SCAN+rVV10": "by the tetragonal structure", "r²SCAN": "by the tetragonal structure", "PBEsol": "by the tetragonal structure", "LDA": "by the tetragonal structure", "HSE06": "by the tetragonal structure"}, "lowest_free_path_found": {"search": "PET-MAD relaxed 14 paths, towards 3 reversed states. The one that was kept, by its r²SCAN+rVV10 top, began as the route by the tetragonal structure, taken as a moving front. It has 2 high summits in PET-MAD, of which r²SCAN+rVV10 refined 1.", "barrier_meV_per_formula_unit": {"r²SCAN+rVV10": 15.1, "r²SCAN": 13.9, "PBEsol": 14.2, "LDA": 11.7, "HSE06": 13.2}, "note": "Its rows of oxygen are in step at its top, as at a saddle of uniform reversal, though a single atom can lead the motion there. That top is lower than the bands above found.", "r²SCAN+rVV10": {"barrier_eV_per_cell": 0.48, "rows_of_oxygen_at_the_top": {"under a fifth of the way": 0, "on their way": 7, "over four fifths of the way": 1}}, "top": {"r²SCAN+rVV10": {"a_b_c_A": [5.271, 5.111, 5.136], "angles_deg": [91.4, 91.9, 91.8], "volume_per_cation_site_A3": 34.55, "by_element": {"In": {"coordination": 5.7, "bond_A": 2.183, "bader_charge_e": 2.0}, "Zr": {"bond_A": 2.141, "bader_charge_e": 2.69}, "O": {"coordination": 3.2, "bond_A": 2.144, "bader_charge_e": -1.34}}, "mean_anion_shifts_from_fluorite_A": {"tetragonal_along_a": 0.315, "polar_along_c": -0.13, "antipolar_along_c": -0.106}, "mean_stress_in_the_plane_GPa": 3.3}, "gap_eV": {"r²SCAN+rVV10": 3.92, "HSE06": 5.02}}}, "changes": {"from": "ZrO2 with In on 6.25% of the cation sites and compensating vacancies on 1.56% of the O sites, as a (111) film at 0% biaxial strain", "the barrier to uniform reversal by the tetragonal structure, in meV per formula unit": {"r²SCAN+rVV10": -9.0, "r²SCAN": -10.0, "PBEsol": -8.1, "HSE06": -9.3, "methods_agree_on_the_sign": "yes"}, "the barrier to uniform reversal with the layers changing roles, in meV per formula unit": {"r²SCAN+rVV10": -10.2, "r²SCAN": -11.0, "PBEsol": -10.2, "LDA": -8.9, "HSE06": -11.7, "methods_agree_on_the_sign": "yes"}, "the barrier to uniform reversal across the cation planes, in meV per formula unit": {"r²SCAN+rVV10": 18.5, "r²SCAN": 18.5, "PBEsol": 16.6, "LDA": 18.4, "HSE06": 18.9, "methods_agree_on_the_sign": "yes"}, "the barrier on the lowest free path found, in meV per formula unit": {"r²SCAN+rVV10": -13.4, "r²SCAN": -15.0, "PBEsol": -13.8, "LDA": -12.1, "HSE06": -15.6, "methods_agree_on_the_sign": "yes"}, "the polarisation that reverses by the tetragonal structure, in μC/cm²": {"r²SCAN+rVV10": -5.4, "r²SCAN": -5.9, "PBEsol": -5.2, "LDA": -4.7, "methods_agree_on_the_sign": "yes"}, "the polarisation that reverses across the cation planes, in μC/cm²": {"r²SCAN+rVV10": 4.1, "r²SCAN": 4.5, "PBEsol": 3.8, "LDA": 3.3, "methods_agree_on_the_sign": "yes"}}, "r²SCAN+rVV10_structure_at_the_top_by_the_tetragonal_structure": {"cell_A": [[10.559, -0.085, -0.167], [-0.19, 10.255, -0.167], [-0.19, -0.085, 10.236]], "fractional_positions": {"In": "0.0066 0.0134 0.9999; 0.2325 0.4978 0.2603", "Zr": "0.0060 0.0069 0.5105; 0.9927 0.2474 0.2637; 0.9914 0.2492 0.7658; 0.0103 0.5088 0.0077; 0.0041 0.4967 0.5207; 0.9847 0.7297 0.2771; 0.9939 0.7537 0.7648; 0.2548 0.0024 0.2672; 0.2440 0.9963 0.7586; 0.2591 0.2429 0.0087; 0.2570 0.2440 0.5071; 0.2434 0.4959 0.7592; 0.2606 0.7398 0.0021; 0.2536 0.7381 0.5022; 0.5050 0.0069 0.0091; 0.5127 0.0088 0.5077; 0.4947 0.2569 0.2632; 0.4952 0.2499 0.7613; 0.5069 0.5089 0.0063; 0.5091 0.5069 0.5074; 0.4923 0.7496 0.2616; 0.4934 0.7488 0.7589; 0.7448 0.9993 0.2513; 0.7404 0.9965 0.7612; 0.7555 0.2436 0.0054; 0.7582 0.2428 0.5028; 0.7396 0.4982 0.2523; 0.7421 0.5002 0.7581; 0.7585 0.7456 0.0062; 0.7554 0.7474 0.5067", "O": "0.1524 0.1076 0.1336; 0.1071 0.1225 0.3833; 0.1552 0.1237 0.6316; 0.1093 0.1406 0.8797; 0.0793 0.3852 0.1533; 0.1554 0.3767 0.4104; 0.0866 0.3850 0.6626; 0.1655 0.3937 0.9140; 0.1362 0.6576 0.1379; 0.0978 0.6203 0.3946; 0.1544 0.6258 0.6351; 0.1068 0.6311 0.8822; 0.1507 0.8677 0.3713; 0.0864 0.8845 0.6505; 0.1568 0.8850 0.9095; 0.4033 0.1209 0.1365; 0.3612 0.1203 0.3876; 0.4041 0.1140 0.6367; 0.3553 0.1152 0.8869; 0.3364 0.3589 0.1574; 0.4130 0.3594 0.4105; 0.3360 0.3575 0.6575; 0.4105 0.3601 0.9045; 0.4005 0.6277 0.1258; 0.3548 0.6195 0.3812; 0.4007 0.6177 0.6311; 0.3593 0.6156 0.8809; 0.3282 0.8670 0.1486; 0.4055 0.8688 0.3998; 0.3324 0.8566 0.6527; 0.4082 0.8620 0.9004; 0.6513 0.1298 0.1329; 0.6076 0.1326 0.3832; 0.6544 0.1317 0.6352; 0.6020 0.1301 0.8850; 0.5832 0.3924 0.1532; 0.6609 0.3869 0.4028; 0.5846 0.3909 0.6566; 0.6612 0.3874 0.9043; 0.6499 0.6340 0.1339; 0.6026 0.6335 0.3834; 0.6523 0.6321 0.6348; 0.6058 0.6321 0.8829; 0.5864 0.8878 0.1539; 0.6616 0.8878 0.4022; 0.5845 0.8875 0.6527; 0.6585 0.8863 0.9060; 0.8971 0.1157 0.1338; 0.8563 0.1129 0.3838; 0.9031 0.1238 0.6297; 0.8511 0.1265 0.8769; 0.8303 0.3516 0.1618; 0.9098 0.3568 0.4063; 0.8377 0.3687 0.6491; 0.9090 0.3676 0.9041; 0.8927 0.6043 0.1391; 0.8523 0.6163 0.3856; 0.9012 0.6223 0.6370; 0.8568 0.6211 0.8876; 0.8530 0.8566 0.1589; 0.9098 0.8564 0.4121; 0.8359 0.8655 0.6546; 0.9029 0.8663 0.9002"}}, "notes_on_the_results": {"doubts": ["The free path reaches the same state as the route by the tetragonal structure over a lower top whose rows are also in step, so that band's barrier may be only an upper bound. The rest of the free path needn't be uniform, though."]}, "run_times": ["tighter r²SCAN+rVV10 relaxations of the phases in our DFT code, 6 runs (95 atoms): 61 to 117 s each on 8 vCPUs (AMD EPYC 9755, Intel Xeon).", "one route's r²SCAN+rVV10 relaxations and elastic bands in our DFT code, with starts and steps from PET-MAD, 4 runs (95 atoms): 555 to 1,648 s each on 8 vCPUs (AMD EPYC 9755).", "a search for paths with PET-MAD, and its r²SCAN+rVV10 saddles in our DFT code, 2 runs (95 atoms): 962 to 1,543 s each on 16 vCPUs (AMD EPYC 9755).", "r²SCAN+rVV10 single points in our DFT code, with a search for lower electronic states and Bader charges (95 atoms): 1,615 s on 8 vCPUs (AMD EPYC 9755).", "the phases, bands and saddle relaxed again in r²SCAN, in our DFT code, with steps from PET-MAD (95 atoms): 1,417 s on 8 vCPUs (AMD EPYC 9755).", "tighter r²SCAN relaxations of the phases in our DFT code (95 atoms): 234 s on 8 vCPUs (AMD EPYC 9755).", "r²SCAN single points in our DFT code, with a search for lower electronic states (95 atoms): 1,081 s on 8 vCPUs (AMD EPYC 9755).", "the phases, bands and saddle relaxed again in PBEsol, in our DFT code, with steps from PET-MAD (95 atoms): 1,000 s on 8 vCPUs (AMD EPYC 9755).", "tighter PBEsol relaxations of the phases in our DFT code (95 atoms): 163 s on 8 vCPUs (AMD EPYC 9755).", "PBEsol single points in our DFT code, with a search for lower electronic states (95 atoms): 216 s on 8 vCPUs (AMD EPYC 9755).", "the phases, bands and saddle relaxed again in LDA, in our DFT code, with steps from PET-MAD (95 atoms): 1,680 s on 8 vCPUs (AMD EPYC 9755).", "tighter LDA relaxations of the phases in our DFT code (95 atoms): 169 s on 8 vCPUs (AMD EPYC 9755).", "LDA single points in our DFT code, with a search for lower electronic states (95 atoms): 244 s on 8 vCPUs (AMD EPYC 9755).", "HSE06 single points in our DFT code, with a search for lower electronic states (95 atoms): 61 s on one H100.", "r²SCAN+rVV10 single points in our DFT code, with a search for lower electronic states and Berry phases (95 atoms): 2,215 s on 8 vCPUs (AMD EPYC 9755).", "r²SCAN single points in our DFT code, with a search for lower electronic states and Berry phases (95 atoms): 1,898 s on 8 vCPUs (AMD EPYC 9755).", "PBEsol single points in our DFT code, with a search for lower electronic states and Berry phases (95 atoms): 478 s on 8 vCPUs (AMD EPYC 9755).", "LDA single points in our DFT code, with a search for lower electronic states and Berry phases (95 atoms): 440 s on 8 vCPUs (AMD EPYC 9755)."]}